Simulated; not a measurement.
{"material": "amorphous SiO₂/largely crystalline HfO₂ with an oxide layer of 50% Ba and 50% Bi", "family": "dipole layers between amorphous silica and largely crystalline hafnia", "design": {"dopant": "Ba", "codopant": "Bi", "share": 50}, "added_cations_1e14_per_cm2": {"Ba": 3.63, "Bi": 3.63}, "method": "Learned potentials made this structure. NEP89 quenched the two films, and PET-MAD relaxed them, and then, with every mass set to 25 u, melted the middle of the stack at 5000 K, held it at 3200 K for 4.5 ps, cooled it to 1400 K in 9 ps and then to 100 K, and relaxed it. r²SCAN at 500 eV (PAW, Γ point, dipole correction) then relaxed it for up to 12 steps, towards 0.12 eV/Å. Atoms tagged 0 stayed where the potentials put them, and those tagged 2 moved as one body. The undoped stacks' and crystalline oxides' values were calculated beforehand in the DFT code, with the same PAW files. A threshold shift is the vacuum step of a blank, which is the same stack with a layer of HfO₂, less this stack's.", "check_against_measurements": "This method missed its check: for six elements, differences between mean shifts were 0.32 V off, where 0.25 was allowed and predicting no change gives 0.44. That supports a large change's direction, and not its size. The other quantities are unchecked. No measured shift was compared for Ba. No measured shift was compared for Bi.", "limits": "There is no silicon channel, gate metal or fixed charge, and the layer was put at the interface by hand. The potentials have no explicit long-range electrostatics. PET-MAD's energies favour large dipoles more than r²SCAN's do, so it probably exaggerates differences between layers. The slab's free faces can set its gap. The melt's height is fixed by an assumed volume for each oxide, which the added thickness mostly repeats.", "note": "This is one small glass. Its step scatters from glass to glass by 0.6 to 1.2 V, depending on the layer, so only the mean of many is a prediction. A state's shares are as the DFT code divides it among the atoms, and another division would give other shares.", "zero_of_the_shifts": "The blank only adds HfO₂ to HfO₂, which should shift nothing, yet its vacuum step lies 0.26 ± 0.05 V from that of the stack with no layer, for an unknown cause. So the zero of these shifts is unsure by about that much, and those from the blank were mostly more negative than the measured ones.", "threshold_shift_of_all_cells_V": {"mean": -1.156, "standard_error": 0.077, "cells": 127, "mean_from_the_stack_with_no_layer": -0.893}, "r2SCAN": {"vacuum_step_hafnia_less_silica_eV": 1.335, "slab_gap_eV": 2.062, "highest_filled_state_shares": {"O": 0.94, "Si": 0.0, "Hf": 0.05, "Bi": 0.01, "Ba": 0.0}, "lowest_empty_state_shares": {"O": 0.46, "Si": 0.37, "Hf": 0.0, "Bi": 0.16, "Ba": 0.01}, "threshold_shift_V": -1.789, "largest_force_left_eV_per_angstrom": 0.108, "dopants": {"Ba": {"effective_coordination_number": 6.48, "oxygen_bond_angstrom": 2.788, "share_of_its_oxygens_on_Si": 0.52, "share_of_its_oxygens_on_Hf": 0.59}, "Bi": {"effective_coordination_number": 3.77, "oxygen_bond_angstrom": 2.242, "share_of_its_oxygens_on_Si": 0.41, "share_of_its_oxygens_on_Hf": 0.65}}, "Si_O_Si_bridges": 41, "oxygens_on_one_Si": 14, "O_O_bonds": 0}, "structure_from_the_learned_potentials": {"cell_angstrom": [10.5, 10.5, 30.0], "elements": "O O Si Si Si O O O Si O O Si O O Si O Si O Si Si O O O O O Si O Si O O O O Si O Si Si O O Si O O O O Si O O O O O O Si O O Si O O O O O O Si O Si O Si Si O O O Si Si O O O O O O O Hf O O Hf O Hf O Hf Hf O Hf O Hf Hf O O Hf O O O Hf O O O O O O Hf O O Hf O O Hf O O Hf O Hf O Hf O Hf Hf Hf O Hf O Hf O O O Hf O O O O O O O O O Hf O O Hf O Bi O Bi Bi Ba Ba Ba O O Ba O O O Bi O O O", "tags": "111000111001100110111010000111100000001000100111101011110011111010111000221111211121221112211211222122211221112111112111122122111212121122111112111111111111111111", "positions_angstrom": [[4.432, 9.754, 10.801], [9.737, 0.782, 10.406], [1.043, 6.424, 10.997], [5.177, 0.056, 6.908], [10.236, 8.836, 7.294], [8.065, 0.122, 8.607], [3.45, 4.22, 12.074], [1.816, 0.198, 10.588], [6.62, 0.964, 12.44], [1.141, 4.42, 7.687], [4.697, 5.555, 5.727], [2.378, 4.015, 10.926], [8.088, 2.761, 15.244], [2.021, 5.082, 5.323], [1.091, 3.98, 6.121], [0.959, 9.855, 14.775], [4.376, 9.498, 12.418], [6.965, 6.523, 6.871], [9.036, 9.972, 9.723], [6.682, 4.978, 9.278], [1.086, 6.452, 9.35], [5.476, 10.496, 8.471], [7.588, 6.346, 9.222], [4.266, 1.364, 6.509], [8.49, 2.088, 6.878], [3.159, 6.142, 5.853], [2.283, 10.496, 5.537], [5.132, 0.452, 9.968], [0.98, 4.791, 11.345], [1.728, 2.669, 10.284], [5.429, 5.687, 13.281], [9.384, 10.019, 6.498], [2.674, 8.983, 6.051], [4.204, 9.258, 6.628], [2.622, 1.268, 6.521], [8.585, 3.684, 6.534], [8.774, 4.814, 7.715], [2.877, 6.382, 7.44], [2.433, 1.348, 9.65], [6.706, 0.15, 6.302], [2.934, 7.616, 5.169], [1.292, 8.655, 6.882], [2.913, 9.602, 13.081], [8.154, 0.487, 7.029], [1.854, 2.555, 5.942], [8.352, 8.898, 10.744], [3.031, 4.746, 9.577], [8.003, 0.354, 12.913], [6.968, 3.978, 10.389], [9.471, 7.399, 7.101], [6.875, 3.414, 14.349], [7.084, 4.106, 5.944], [7.645, 6.931, 12.271], [0.452, 0.324, 11.458], [6.412, 0.974, 10.819], [4.966, 8.046, 12.647], [10.009, 3.853, 5.688], [5.543, 4.683, 8.091], [2.412, 6.985, 11.624], [10.494, 9.388, 12.007], [8.977, 7.971, 12.004], [7.159, 6.876, 15.013], [2.348, 9.076, 14.531], [2.164, 1.002, 8.081], [6.963, 6.197, 13.557], [2.068, 5.464, 8.504], [0.244, 1.322, 12.715], [4.013, 1.623, 9.854], [6.658, 2.491, 12.986], [8.352, 6.4, 7.733], [6.032, 5.204, 6.617], [10.206, 9.215, 8.874], [9.397, 3.306, 23.186], [1.891, 10.167, 22.568], [6.815, 5.009, 17.963], [2.294, 1.451, 20.874], [9.19, 8.28, 13.624], [3.484, 9.451, 15.633], [3.334, 8.567, 23.016], [0.064, 4.982, 15.402], [5.548, 3.63, 19.95], [9.565, 3.538, 16.364], [9.976, 8.651, 24.831], [5.843, 3.694, 21.915], [1.922, 1.572, 24.492], [3.103, 1.53, 22.83], [10.307, 7.755, 18.642], [5.072, 5.665, 22.018], [6.677, 6.862, 16.935], [4.151, 3.349, 22.982], [8.708, 1.388, 22.982], [0.621, 0.163, 20.838], [7.13, 7.261, 19.395], [6.832, 4.723, 23.727], [5.94, 10.471, 21.937], [3.385, 8.048, 21.08], [9.788, 7.001, 22.945], [7.234, 7.714, 24.757], [5.959, 6.587, 23.806], [6.236, 8.791, 17.235], [9.902, 10.142, 22.691], [1.526, 3.523, 22.693], [2.003, 8.618, 24.646], [6.923, 2.096, 22.418], [0.171, 2.003, 16.432], [0.648, 6.893, 24.406], [1.745, 6.782, 22.707], [0.654, 8.68, 20.32], [7.064, 9.699, 18.867], [4.421, 6.38, 19.386], [1.914, 4.998, 24.715], [4.061, 1.571, 19.314], [7.694, 4.711, 13.709], [8.884, 10.235, 15.657], [9.72, 10.286, 13.888], [7.414, 6.989, 22.249], [8.741, 5.21, 22.947], [3.158, 0.089, 18.447], [10.083, 0.213, 17.276], [5.542, 3.419, 15.197], [1.89, 6.861, 20.528], [3.045, 5.143, 23.007], [0.534, 3.355, 24.387], [0.399, 0.825, 18.998], [8.404, 8.51, 23.352], [9.918, 1.39, 24.674], [5.55, 7.305, 20.741], [10.106, 6.168, 20.034], [9.272, 3.886, 18.336], [7.401, 10.304, 23.35], [4.816, 4.766, 18.396], [9.938, 5.181, 24.727], [9.712, 1.678, 21.172], [5.418, 8.358, 22.569], [7.921, 4.568, 21.099], [1.667, 6.807, 18.546], [3.964, 6.734, 24.068], [4.329, 10.491, 23.254], [8.918, 6.656, 17.5], [4.781, 1.482, 21.235], [8.333, 5.488, 19.316], [5.572, 9.284, 20.228], [4.84, 6.042, 16.721], [0.71, 10.24, 24.28], [8.236, 0.994, 17.884], [3.101, 8.696, 17.616], [0.82, 8.932, 17.265], [10.383, 7.144, 15.35], [4.491, 6.345, 11.498], [9.173, 3.316, 11.753], [0.994, 3.475, 19.872], [6.244, 0.584, 15.859], [9.01, 9.254, 18.528], [5.351, 0.158, 13.1], [3.419, 4.876, 14.82], [1.975, 7.452, 14.68], [7.612, 0.158, 20.638], [10.089, 6.884, 11.482], [7.905, 2.104, 19.654], [5.832, 0.958, 18.578], [2.598, 5.107, 20.982], [3.478, 3.24, 18.299]]}, "structure_after_r2SCAN": {"cell_angstrom": [10.5, 10.5, 30.0], "elements": "O O Si Si Si O O O Si O O Si O O Si O Si O Si Si O O O O O Si O Si O O O O Si O Si Si O O Si O O O O Si O O O O O O Si O O Si O O O O O O Si O Si O Si Si O O O Si Si O O O O O O O Hf O O Hf O Hf O Hf Hf O Hf O Hf Hf O O Hf O O O Hf O O O O O O Hf O O Hf O O Hf O O Hf O Hf O Hf O Hf Hf Hf O Hf O Hf O O O Hf O O O O O O O O O Hf O O Hf O Bi O Bi Bi Ba Ba Ba O O Ba O O O Bi O O O", "tags": "111000111001100110111010000111100000001000100111101011110011111010111000221111211121221112211211222122211221112111112111122122111212121122111112111111111111111111", "positions_angstrom": [[4.467, 9.729, 10.824], [9.752, 0.767, 10.407], [1.062, 6.428, 11.002], [5.177, 0.056, 6.908], [10.236, 8.836, 7.294], [8.065, 0.122, 8.607], [3.486, 4.232, 12.064], [1.82, 0.175, 10.578], [6.664, 0.937, 12.46], [1.141, 4.42, 7.687], [4.697, 5.555, 5.727], [2.409, 4.017, 10.921], [8.221, 2.773, 15.269], [2.021, 5.082, 5.323], [1.091, 3.98, 6.121], [1.0, 9.83, 14.785], [4.406, 9.484, 12.45], [6.965, 6.523, 6.871], [9.034, 9.963, 9.734], [6.654, 4.99, 9.306], [1.096, 6.454, 9.348], [5.476, 10.496, 8.471], [7.586, 6.34, 9.217], [4.266, 1.364, 6.509], [8.49, 2.088, 6.878], [3.159, 6.142, 5.853], [2.283, 10.496, 5.537], [5.154, 0.431, 9.99], [1.007, 4.788, 11.323], [1.76, 2.659, 10.3], [5.48, 5.669, 13.317], [9.384, 10.019, 6.498], [2.674, 8.983, 6.051], [4.204, 9.258, 6.628], [2.622, 1.268, 6.521], [8.585, 3.684, 6.534], [8.774, 4.814, 7.715], [2.877, 6.382, 7.44], [2.444, 1.333, 9.662], [6.706, 0.15, 6.302], [2.934, 7.616, 5.169], [1.292, 8.655, 6.882], [2.949, 9.589, 13.113], [8.154, 0.487, 7.029], [1.854, 2.555, 5.942], [8.355, 8.882, 10.744], [3.042, 4.73, 9.553], [8.055, 0.323, 12.894], [6.952, 3.974, 10.401], [9.471, 7.399, 7.101], [6.985, 3.374, 14.379], [7.084, 4.106, 5.944], [7.678, 6.929, 12.302], [0.461, 0.287, 11.465], [6.432, 0.963, 10.834], [4.987, 8.024, 12.684], [10.009, 3.853, 5.688], [5.543, 4.683, 8.091], [2.446, 6.972, 11.608], [10.504, 9.342, 11.972], [9.017, 7.984, 12.026], [7.228, 6.787, 15.069], [2.401, 9.06, 14.578], [2.164, 1.002, 8.081], [7.027, 6.166, 13.589], [2.068, 5.464, 8.504], [0.281, 1.285, 12.718], [4.026, 1.593, 9.859], [6.739, 2.46, 13.011], [8.352, 6.4, 7.733], [6.032, 5.204, 6.617], [10.206, 9.215, 8.874], [9.536, 3.229, 23.284], [2.03, 10.09, 22.666], [6.942, 4.92, 18.027], [2.414, 1.364, 20.946], [9.207, 8.295, 13.642], [3.528, 9.463, 15.672], [3.473, 8.49, 23.114], [0.285, 4.935, 15.578], [5.702, 3.574, 20.062], [9.692, 3.504, 16.46], [10.115, 8.574, 24.929], [5.989, 3.628, 22.034], [2.061, 1.495, 24.59], [3.242, 1.454, 22.928], [10.419, 7.686, 18.743], [5.209, 5.595, 22.122], [6.772, 6.769, 17.018], [4.29, 3.272, 23.08], [8.848, 1.311, 23.08], [0.751, 0.075, 20.939], [7.266, 7.15, 19.461], [6.972, 4.646, 23.825], [6.073, 10.387, 22.04], [3.523, 7.98, 21.173], [9.927, 6.924, 23.043], [7.374, 7.637, 24.855], [6.098, 6.51, 23.904], [6.322, 8.699, 17.313], [10.041, 10.065, 22.789], [1.666, 3.446, 22.791], [2.142, 8.542, 24.744], [7.066, 2.009, 22.478], [0.244, 1.943, 16.527], [0.788, 6.816, 24.504], [1.884, 6.705, 22.805], [0.75, 8.601, 20.419], [7.157, 9.625, 18.946], [4.586, 6.296, 19.471], [2.054, 4.921, 24.813], [4.139, 1.422, 19.415], [7.756, 4.676, 13.685], [8.932, 10.244, 15.696], [9.748, 10.247, 13.938], [7.55, 6.916, 22.338], [8.881, 5.133, 23.045], [3.254, -0.1, 18.575], [10.154, 0.136, 17.359], [5.649, 3.368, 15.22], [2.026, 6.798, 20.636], [3.185, 5.066, 23.105], [0.673, 3.278, 24.485], [0.496, 0.696, 19.071], [8.544, 8.433, 23.45], [10.057, 1.313, 24.772], [5.698, 7.222, 20.843], [10.228, 6.08, 20.094], [9.399, 3.806, 18.418], [7.541, 10.227, 23.448], [4.95, 4.657, 18.516], [10.077, 5.104, 24.825], [9.848, 1.604, 21.253], [5.558, 8.281, 22.667], [8.069, 4.496, 21.19], [1.813, 6.788, 18.643], [4.103, 6.657, 24.166], [4.469, 10.414, 23.352], [9.06, 6.576, 17.536], [4.905, 1.382, 21.318], [8.457, 5.391, 19.407], [5.718, 9.192, 20.333], [4.946, 5.948, 16.808], [0.849, 10.163, 24.378], [8.321, 0.911, 17.964], [3.227, 8.561, 17.633], [0.858, 8.781, 17.243], [10.474, 7.09, 15.467], [4.533, 6.32, 11.548], [9.192, 3.285, 11.759], [1.117, 3.396, 19.968], [6.318, 0.558, 15.973], [9.101, 9.158, 18.572], [5.391, 0.139, 13.114], [3.515, 4.831, 14.926], [2.052, 7.436, 14.735], [7.756, 0.066, 20.715], [10.103, 6.871, 11.482], [8.044, 2.005, 19.781], [5.918, 0.853, 18.656], [2.729, 5.04, 21.064], [3.613, 3.113, 18.41]]}, "run_times": ["melt and quench of 2 cells with the learned potential PET-MAD, 64 runs (162 atoms): 2,281 to 5,493 s each on 4 vCPUs (AMD EPYC, Intel Xeon).", "r²SCAN relaxation, 128 runs (162 atoms): 98 to 1,058 s each on 16 vCPUs (AMD EPYC, Intel Xeon).", "HSE06 single point, 4 runs (162 atoms): 398 to 1,083 s each on 16 vCPUs (AMD EPYC, Intel Xeon)."]}